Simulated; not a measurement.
{"formula": "C8H14N4OS", "space_group": "P-1", "property": "band gap under pressure", "method": {"name": "r²SCAN+rVV10, from cells of slightly less and more volume with the shape and atoms relaxed, at 0 K", "program": "dft", "known_error": "In our tests of r²SCAN on nine mostly stiff crystals without moments, the gap's dE/d ln V was on average 1.0 eV from the measured one and its dE/dP 7 meV per GPa, though a soft crystal's error per GPa can be many times that."}, "notes": ["Its molecules, chains or layers are only weakly bound to one another, so the modulus, and any slope per GPa, is rough.", "The remaining notes are on the crystal's structure and ground state.", "In a crystal of molecules, the gap in r²SCAN+rVV10 was typically 35 to 45% narrower than by G₀W₀ in our tests."], "caution": "Some of these results are doubtful; see the notes after them.", "values": {"gap_slope_with_pressure_meV_per_GPa": -36.4, "gap_slope_with_log_volume_eV": 0.42, "least_direct_gap_slope_with_log_volume_eV": 0.39, "hydrostatic_bulk_modulus_GPa": 11.5}, "structure": {"cell": {"a": 6.327, "b": 8.989, "c": 9.772, "alpha": 77.07, "beta": 77.61, "gamma": 69.31}, "sites": [["C", "2i", 0.0284, 0.1803, 0.4347], ["C", "2i", 0.0694, 0.7215, 0.3124], ["C", "2i", 0.1146, 0.6786, 0.1647], ["C", "2i", 0.1106, 0.2866, 0.8887], ["C", "2i", 0.2515, 0.4992, 0.1655], ["C", "2i", 0.2616, 0.6914, 0.3865], ["C", "2i", 0.2519, 0.7806, 0.0629], ["C", "2i", 0.385, 0.06, 0.2358], ["H", "2i", 0.0724, 0.3185, 0.9948], ["H", "2i", 0.1658, 0.4236, 0.2441], ["H", "2i", 0.1558, 0.909, 0.0574], ["H", "2i", 0.2107, 0.159, 0.8948], ["H", "2i", 0.2629, 0.4691, 0.0612], ["H", "2i", 0.2151, 0.3549, 0.8185], ["H", "2i", 0.2825, 0.7507, 0.9564], ["H", "2i", 0.4618, 0.8055, 0.5428], ["H", "2i", 0.4243, 0.4712, 0.187], ["H", "2i", 0.4164, 0.7573, 0.0958], ["H", "2i", 0.4271, 0.0376, 0.1265], ["H", "2i", 0.4468, 0.156, 0.2438], ["H", "2i", 0.4653, 0.9502, 0.3051], ["H", "2i", 0.4575, 0.6203, 0.6081], ["O", "2i", 0.4634, 0.6201, 0.3489], ["N", "2i", 0.141, 0.2131, 0.6313], ["N", "2i", 0.1958, 0.7537, 0.5131], ["N", "2i", 0.1951, 0.1646, 0.5024], ["N", "2i", 0.3589, 0.7388, 0.5967], ["S", "2i", 0.0774, 0.1217, 0.2698]], "relaxed_in": "r²SCAN+rVV10", "starting_structure": "a measured one from the Crystallography Open Database"}, "ground_state": {"method": "r²SCAN+rVV10", "program": "dft", "energy_above_hull_meV_per_atom": 236, "band_gap_eV": 3.12, "magnetic_order": "none"}, "notes_on_the_results": {"notes": ["With 2% less and more volume (steps of 0.02 in ln V), and the shape and atoms relaxed, the pressure changes by +0.25 and −0.21 GPa, which is a bulk modulus of 11.5 GPa. Each 1% of volume changes a by 0.16%, b by 0.41% and c by 0.39%, and the angles too.", "The r²SCAN+rVV10 gap changes by −8 meV when squeezed and by +8 meV when stretched, so dE/d ln V is 0.42 eV and dE/dP is −36.4 meV per GPa.", "The least direct gap changes by −8 meV when squeezed and by +8 meV when stretched, so its dE/d ln V is 0.39 eV and its dE/dP is −33.9 meV per GPa.", "A slope of under 1 eV in the volume is within the method's error, so even its sign is unsure.", "The remaining notes are on the crystal's structure and ground state.", "Its volume ends 8% smaller than in the measured structure from which it began. The calculation leaves out thermal and zero-point expansion."]}, "run_times": {"this_property": ["r²SCAN+rVV10 relaxation in a fixed cell, 11 runs (56 atoms, 90 k-points): from 23 s (1 step) to 2.0 min (10 steps) on 16 vCPUs, summing to 14 min.", "r²SCAN+rVV10 single point with band energies, 3 runs (56 atoms, 24 k-points): from 14 s (bands at 41 k-points) to 23 s (bands at 49 k-points) on 16 vCPUs (Intel Xeon), summing to 58 s.", "Together these used 3.9 vCPU-hours."]}}